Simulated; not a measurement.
{"series": "On bare rutile TiO₂(110), one Ti atom takes 3 of an anionic ligand", "what_changes": "the ligand", "about": "These values are gathered from the members' own records, and the series may have further members that aren't given here. A pair of members is compared in the methods that have both. The methods disagree on it if two put it in opposite orders, each by more than any stated margin, and it's otherwise too close to tell if one is within that margin. Signs are counted likewise. A percentage is null where the mean size is within the margin. Agreement between methods doesn't show that they're right.", "quantities": [{"quantity": "the energy to take up the last ligand from its acid, in eV", "methods_and_checks": ["A model of a step in thermal atomic layer etching. Materials and reagents are varied systematically, so this pair needn't be a known or workable etch. Each value is the energy of its equation's right side less the left, so a large positive one is a very unfavourable step. What isn't in square brackets is a gas. Each gas is the one written molecule, though some would condense or form dimers, as those of Al and Ga do strongly. Plane-wave PAW DFT, with no zero-point terms. Learned potentials proposed the structures, r²SCAN+rVV10 converged them, and any other method is a single point on those. RPBE has no dispersion term, so can put a state that dispersion binds, as it does a large adsorbed molecule, far too high. This sort missed our check against whether acetylacetone etches oxide powders continuously, a little or not at all, which tests only an order. Over 9 cases, the energy of an atom's whole removal from one flat face in r²SCAN+rVV10 put 7 of 20 like pairs (35%) in the measured order, where the mark was 75% and chance gives 50%. So these energies alone don't tell which oxides an acid etches. No other acid was tested. Split afterwards, 4 of 6 pairs of one valence were right, but only 3 of the other 14. The likely reason is that these energies lack the entropy of the gas that is used up, and so favour a metal that takes more ligands. With two or more ligands on the atom, one search alone can miss a far lower form. "], "members": [{"member": "CF₃COO", "note": "[Ti with 2 CF₃COO, 2 H] + CF₃COOH → [Ti with 3 CF₃COO, 3 H]. With 3 CF₃COO, the Ti atom has moved 2.2 Å from its site, and is already partly removed. By a learned potential, the surface with 3 CF₃COO on its Ti atom and 3 H on its O atoms is metastable by about 1.3 eV. Its own record lists a doubt.", "r²SCAN+rVV10": -0.76, "HSE06-D3(BJ)": -0.71, "rev-vdW-DF2": -0.62, "RPBE": -0.08, "ωB97M-V": -0.72}, {"member": "CH₃COO", "note": "[Ti with 2 CH₃COO, 2 H] + CH₃COOH → [Ti with 3 CH₃COO, 3 H]. With 3 CH₃COO, the Ti atom has moved 2.2 Å from its site, and is already partly removed. By a learned potential, the surface with 2 CH₃COO on its Ti atom and 2 H on its O atoms is metastable by about 1.2 eV. Its own record lists a doubt.", "r²SCAN+rVV10": -0.75, "HSE06-D3(BJ)": -0.73, "rev-vdW-DF2": -0.63, "RPBE": -0.09, "ωB97M-V": -0.72}, {"member": "HCOO", "note": "[Ti with 2 HCOO, 2 H] + HCOOH → [Ti with 3 HCOO, 3 H]. With 3 HCOO, the Ti atom has moved 2.0 Å from its site, and is already partly removed. By a learned potential, the surface with 2 HCOO on its Ti atom and 2 H on its O atoms is metastable by about 1.2 eV. Its own record lists a doubt.", "r²SCAN+rVV10": -0.69, "HSE06-D3(BJ)": -0.67, "rev-vdW-DF2": -0.52, "RPBE": -0.01, "ωB97M-V": -0.65}, {"member": "Me₂amd", "note": "[Ti with 2 Me₂amd, 2 H] + H(Me₂amd) → [Ti with 3 Me₂amd, 3 H]. With 3 Me₂amd, the Ti atom has moved 4.6 Å from its site, and is already partly removed. Me₂amd is N,N'-dimethylacetamidinate. By a learned potential, the surface with 3 Me₂amd on its Ti atom and 3 H on its O atoms is metastable by about 3.0 eV. Its own record lists a doubt.", "r²SCAN+rVV10": 0.66, "HSE06-D3(BJ)": 0.61, "rev-vdW-DF2": 0.63, "RPBE": 1.34, "ωB97M-V": 0.6}, {"member": "OCH₃", "note": "[Ti with 2 OCH₃, 2 H] + CH₃OH → [Ti with 3 OCH₃, 3 H]. With 2 OCH₃, 1 of the surface's own O has changed site. That state's energy includes this, on which the methods can differ much. With 3 OCH₃, the Ti atom has moved 5.2 Å from its site, and is already partly removed. By a learned potential, the surface with 2 OCH₃ on its Ti atom and 2 H on its O atoms is metastable by about 1.1 eV. Its own record lists a doubt.", "r²SCAN+rVV10": -1.73, "HSE06-D3(BJ)": -1.59, "rev-vdW-DF2": -1.61, "RPBE": -1.17, "ωB97M-V": -1.69}, {"member": "OiPr", "note": "[Ti with 2 OiPr, 2 H] + iPrOH → [Ti with 3 OiPr, 3 H]. With 3 OiPr, the Ti atom has moved 5.2 Å from its site, and is already partly removed. OiPr is isopropoxide. By a learned potential, the surface with 2 OiPr on its Ti atom and 2 H on its O atoms is metastable by about 1.3 eV. Its own record lists a doubt.", "r²SCAN+rVV10": -1.96, "HSE06-D3(BJ)": -1.94, "rev-vdW-DF2": -1.76, "RPBE": -0.63, "ωB97M-V": -2.08}, {"member": "SCH₃", "note": "[Ti with 2 SCH₃, 2 H] + CH₃SH → [Ti with 3 SCH₃, 3 H]. With 3 SCH₃, the Ti atom has moved 5.3 Å from its site, and is already partly removed. By a learned potential, the surface with 3 SCH₃ on its Ti atom and 3 H on its O atoms is metastable by about 1.4 eV. Its own record lists a doubt.", "r²SCAN+rVV10": -0.64, "HSE06-D3(BJ)": -0.76, "rev-vdW-DF2": -0.56, "RPBE": -0.12, "ωB97M-V": -0.63}, {"member": "acac", "note": "[Ti with 2 acac, 2 H] + Hacac → [Ti with 3 acac, 3 H]. With 2 acac, the Ti atom has moved 5.3 Å from its site, and is already partly removed. With 3 acac, the Ti atom has moved 5.5 Å from its site, and is already partly removed. acac is acetylacetonate. By a learned potential, the surface with 2 acac on its Ti atom and 2 H on its O atoms is metastable by about 1.3 eV. Its own record lists a doubt.", "r²SCAN+rVV10": -0.93, "HSE06-D3(BJ)": -0.94, "rev-vdW-DF2": -0.69, "RPBE": 0.66, "ωB97M-V": -1.14}, {"member": "acnac", "note": "[Ti with 2 acnac, 2 H] + Hacnac → [Ti with 3 acnac, 3 H]. With 2 acnac, the Ti atom has moved 4.7 Å from its site, and is already partly removed. With 3 acnac, the Ti atom has moved 6.2 Å from its site, and is already partly removed. acnac is 4-iminopent-2-en-2-olate. By a learned potential, the surface with 2 acnac on its Ti atom and 2 H on its O atoms is metastable by about 1.4 eV. Its own record lists a doubt.", "r²SCAN+rVV10": -1.03, "HSE06-D3(BJ)": -0.94, "rev-vdW-DF2": -0.74, "RPBE": 0.69, "ωB97M-V": -1.17}, {"member": "dmae", "note": "[Ti with 2 dmae, 2 H] + Hdmae → [Ti with 3 dmae, 3 H]. With 2 dmae, the Ti atom has moved 5.2 Å from its site, and is already partly removed. With 3 dmae, the Ti atom has moved 5.4 Å from its site, and is already partly removed. dmae is 2-dimethylaminoethoxide. By a learned potential, the surface with 2 dmae on its Ti atom and 2 H on its O atoms is metastable by about 1.6 eV. Its own record lists a doubt.", "r²SCAN+rVV10": -1.79, "HSE06-D3(BJ)": -1.67, "rev-vdW-DF2": -1.37, "ωB97M-V": -1.9}, {"member": "hfac", "note": "[Ti with 2 hfac, 2 H] + Hhfac → [Ti with 3 hfac, 3 H]. With 3 hfac, the Ti atom has moved 2.3 Å from its site, and is already partly removed. hfac is hexafluoroacetylacetonate. By a learned potential, the surface with 3 hfac on its Ti atom and 3 H on its O atoms is metastable by about 1.4 eV. Its own record lists a doubt.", "r²SCAN+rVV10": -0.87, "HSE06-D3(BJ)": -0.34, "rev-vdW-DF2": -0.44, "RPBE": 1.5, "ωB97M-V": -0.73}, {"member": "tfac", "note": "[Ti with 2 tfac, 2 H] + Htfac → [Ti with 3 tfac, 3 H]. With 2 tfac, the Ti atom has moved 5.3 Å from its site, and is already partly removed. With 3 tfac, the Ti atom has moved 6.2 Å from its site, and is already partly removed. tfac is trifluoroacetylacetonate. By a learned potential, the surface with 2 tfac on its Ti atom and 2 H on its O atoms is metastable by about 0.9 eV. Its own record lists a doubt.", "r²SCAN+rVV10": -0.99, "HSE06-D3(BJ)": -0.89, "rev-vdW-DF2": -0.8, "RPBE": 0.2, "ωB97M-V": -1.11}]}]}